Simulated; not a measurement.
{"formula": "Tl2MnGeF6", "space_group": "Fm-3m", "property": "relaxed structure and formation energy", "method": {"name": "r²SCAN+U (U = 1.7 eV on Mn)", "program": "our DFT code", "known_error": "On oxides and halides with a U in our tests, it missed measured formation enthalpies by 0.03 eV per atom and volumes by 1% on average. Its competing phases and elements may have used any of our builds. Put on one zero, their energies agreed within 0.13 meV per atom in nine of ten, but about one magnetic run in fifty ended in another state."}, "notes": ["A learned potential took the relaxation's first steps, and DFT finished it. No distortion of lower symmetry was looked for, except any that an order of spins or orbitals brings, so the crystal may be unstable against one.", "The values with spin–orbit coupling rest on a further run, with no atom moved and the spins started along c. All the others leave it out. In our tests on six compounds, our DFT code and VASP differed by 0.01 eV per atom on average in the coupling's effect on the formation energy.", "The hull is built from a list of measured and predicted phases of these elements, in the same method. Most of those were relaxed by a learned potential and then loosely by DFT, which in a few left the potential's cell as it was.", "The energies of the metals with a U, and of O₂, F₂ and Cl₂, each have a shift that is fitted to measured formation enthalpies.", "In our tests on fluorides of Cr and Co, the method favoured the metal's higher valence by about 0.2 eV per metal atom, which bears on the energy above the hull.", "The formation energy is relative to hcp Tl, Mn's fitted energy, diamond Ge and F₂'s fitted energy.", "Our list of phases has no other structure of this formula, so none was compared.", "Its gap is called direct or indirect in the zone of the magnetic cell, which is twice as large as the crystal's primitive cell and folds its bands.", "In our tests on five chlorides and bromides, the gap in r²SCAN with a U was up to 1.5 eV too narrow. We have tested no fluoride, whose gap may be several eV too narrow.", "With spin–orbit coupling a gap in r²SCAN+U is usually too narrow, so it needn't be nearer the real one than the gap without.", "r²SCAN+U can choose the wrong magnetic order, or give one to a crystal that really has none."], "structure": {"cell": {"a": 8.67}, "sites": [["Tl", "8c", 0.25, 0.25, 0.25], ["Mn", "4a", 0, 0, 0], ["Ge", "4b", 0.5, 0.5, 0.5], ["F", "24e", 0.2434, 0, 0]], "relaxed_in": "r²SCAN+U (U = 1.7 eV on Mn)", "before_relaxation": {"source": "a calculated one from the Open Quantum Materials Database", "space_group": "Fm-3m", "cell": {"a": 8.476}, "sites": [["Tl", "8c", 0.25, 0.25, 0.25], ["Mn", "4a", 0, 0, 0], ["Ge", "4b", 0.5, 0.5, 0.5], ["F", "24e", 0.2433, 0, 0]]}}, "values": {"formation_energy_eV_per_atom": -2.266, "energy_above_hull_meV_per_atom": 139, "band_gap_eV": 2.62, "gap_is_direct": false, "least_direct_gap_eV": 2.78, "density_g_per_cm3": 6.63, "volume_Å3_per_atom": 16.29, "magnetic_order": "antiferromagnetic", "kind_of_order_is_decided_in_this_method": true, "net_moment_μB_per_formula_unit": 0.0, "formation_energy_with_spin_orbit_eV_per_atom": -2.225, "band_gap_with_spin_orbit_eV": 2.39, "dimensions_of_bonding": 3, "is_polar": false, "nearest_neighbours_Å": {"Mn–F": 2.11, "Ge–F": 2.22, "Tl–F": 3.07}, "neighbours": {"Tl": "12 F at 3.07 Å [TlF₁₂ cuboctahedron]", "Mn": "6 F at 2.11 Å [MnF₆ octahedron]", "Ge": "6 F at 2.22 Å [GeF₆ octahedron]", "F": "1 Mn at 2.11 Å, 1 Ge at 2.22 Å (Mn–F–Ge 180°) and 4 Tl at 3.07 Å"}, "shortest_distances_of_other_pairs_Å": {"Tl–Mn": 3.75, "Tl–Ge": 3.75}, "lowest_mixture_of_other_formulas": [{"formula": "TlMnF3", "space_group": "Pm-3m", "share_of_atoms": 0.5, "formation_energy_eV_per_atom": -2.581, "structure_is_from": "the Materials Project"}, {"formula": "Tl2GeF6", "space_group": "P-3m1", "share_of_atoms": 0.45, "formation_energy_eV_per_atom": -2.476, "structure_is_from": "the Materials Project"}, {"formula": "Ge", "share_of_atoms": 0.05}], "energy_above_that_mixture_meV_per_atom": 139}, "notes_on_the_results": {"notes": ["Through its 12 F, Tl shares faces with 6 Tl, 4 Mn and 4 Ge, and corners with 12 Tl. Through its 6 F, Mn shares faces with 8 Tl, and corners with 6 Ge. Through its 6 F, Ge shares faces with 8 Tl, and corners with 6 Mn.", "Occupations of the d shells' natural orbitals, out of 1 for each spin, with U = 1.7 eV on Mn: Mn, majority 1.00 × 3, 0.99 × 2 and minority 0.08 × 2, 0.02 × 3."]}, "run_times": {"relaxation_and_ground_state": ["The learned potential PET-OMat, first guess at the structure, which DFT may not use (10 atoms): 14 s on 4 vCPUs (Intel Xeon).", "Our DFT code, r²SCAN+U single point, 4 runs (spin-polarised): from 8 s (10 atoms, 4×4×4 k-mesh) to 17 s (20 atoms, 32 k-points, light settings) on 4 vCPUs (Intel Xeon), summing to 49 s.", "Our DFT code, r²SCAN+U relaxation (10 atoms, 4×4×4 k-mesh, spin-polarised, 5 steps): 17 s on 4 vCPUs (Intel Xeon).", "Our DFT code, r²SCAN+U relaxation, 2 runs (spin-polarised, 2 steps): 10 s (10 atoms, 6×6×6 k-mesh) and 11 s (20 atoms, 108 k-points) on 16 vCPUs (Intel Xeon).", "Our DFT code, r²SCAN+U single point with band energies, 3 runs (20 atoms, 108 k-points, spin-polarised): from 8 s (bands at 8 k-points) to 17 s (bands at 49 k-points) on 16 vCPUs (Intel Xeon), summing to 41 s.", "Our DFT code, r²SCAN+U single point with band energies (20 atoms, 25 k-points, bands at 12 k-points, spin-polarised): 27 s on 4 vCPUs (Intel Xeon).", "Our DFT code, r²SCAN+U+SOC single point with band energies, 2 runs (20 atoms, 25 k-points): 40 s (bands at 12 k-points) and 49 s (with a search for the band edges over many further k-points) on 16 vCPUs (Intel Xeon).", "Together these used 47 vCPU-minutes."]}}